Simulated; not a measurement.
{"formula": "C4H3N3O", "space_group": "Pna2_1", "property": "band gap", "method": {"name": "HSE06, without phonons or spin–orbit coupling, but for the values that name the coupling", "program": "dft", "known_error": "In our tests on crystals of molecules or rare-gas atoms, HSE06's gap was 2 to 4.6 eV narrower than our G₀W₀'s and 3.8 narrower than one measured band gap, though 0.3 above one edge of absorption."}, "notes": ["HSE06's band edges were sought on its k-mesh, at points where the ground state's bands lie at or near their edges, and where its own levels pointed to a narrower gap. So a place that symmetry doesn't fix is usually taken from those bands, and is only rough.", "Coordinates of k are in the reciprocal axes of the conventional cell."], "structure": {"cell": {"a": 12.636, "b": 9.628, "c": 3.55}, "sites": [["C", "4a", 0.1026, 0.2241, 0], ["C", "4a", 0.1451, 0.4295, 0.2608], ["C", "4a", 0.1645, 0.8676, 0.8865], ["C", "4a", 0.2343, 0.3422, 0.2516], ["H", "4a", 0.0107, 0.6157, 0.5383], ["H", "4a", 0.0564, 0.1436, 0.8659], ["H", "4a", 0.2427, 0.6386, 0.5209], ["O", "4a", 0.1328, 0.5513, 0.3853], ["N", "4a", 0.0651, 0.3494, 0.0982], ["N", "4a", 0.0805, 0.8911, 0.0033], ["N", "4a", 0.2034, 0.2165, 0.0918]], "relaxed_in": "r²SCAN+rVV10", "starting_structure": "a measured one from the Crystallography Open Database"}, "values": {"band_gap_eV": 4.42, "gap_type": "indirect, but nearly direct", "valence_top_at": "near k = (0.11, 0.44, 0.33)", "conduction_bottom_at": "zone-boundary point k = (0, 0.5, 0.5)", "least_direct_gap_eV": 4.43, "least_direct_gap_at": "zone-boundary point k = (0, 0.5, 0.5)", "band_gap_with_spin_orbit_eV": 4.42}, "ground_state": {"method": "r²SCAN+rVV10", "program": "dft", "energy_above_hull_meV_per_atom": 226, "band_gap_eV": 3.55, "magnetic_order": "none"}, "notes_on_the_results": {"notes": ["Spin–orbit coupling doesn't change the gap in r²SCAN on this structure, and so is taken not to change HSE06's."]}, "run_times": {"this_property": ["HSE06 single point with band energies (44 atoms, 12 k-points, bands at 6 k-points): 47 s on 16 vCPUs (AMD EPYC).", "r²SCAN single point (44 atoms, 24 k-points): 13 s on 4 vCPUs (AMD EPYC).", "r²SCAN single point (44 atoms, 96 k-points): 13 s on 16 vCPUs (AMD EPYC).", "r²SCAN single point with band energies, 2 runs (44 atoms, 24 k-points): 17 s (bands at 31 k-points) and 22 s (bands at 68 k-points) on 16 vCPUs (AMD EPYC).", "r²SCAN+SOC single point with band energies (44 atoms, 24 k-points, with a search for the band edges over many further k-points): 1.8 min on 16 vCPUs (AMD EPYC).", "Together these used 57 vCPU-minutes.", "Of these, the runs added for a study of the band edges with spin–orbit coupling (methods run: r²SCAN, r²SCAN+SOC) used 44 vCPU-minutes.", "A calculation may also rest on runs that weren't added for it."]}}